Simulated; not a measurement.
{"formula": "Eu2YbNbO6", "space_group": "P2_1/c", "property": "effective masses", "method": {"name": "r²SCAN without spin–orbit coupling or phonons, as the bare bands' conductivity masses, averaged over each edge's carriers at 300 K", "program": "The DFT code and BoltzTraP2 26.3.1", "known_error": "Our tests don't cover masses that fail their checks, or that are from a gap under 0.1 eV."}, "notes": ["Carrier masses, by BoltzTraP2 on the DFT code's bands in r²SCAN without spin–orbit coupling, whose gap is 0.07 eV. They are averaged over the carriers in all of a band edge's valleys at 300 K, with one relaxation time. Below, k is in the reciprocal axes of the conventional cell. The figures in these notes are only a guide, and aren't given as values.", "Values are capped at 50 mₑ. A heavier mass is only rough, and the interpolation's noise can make it far too light.", "r²SCAN puts europium's filled 4f states too high, so the holes here may be theirs where a real crystal's aren't.", "The remaining notes are on the crystal's structure and ground state.", "r²SCAN can make the volume of a compound of divalent Eu 5% too small. r²SCAN binds trivalent Yb too weakly, by about 0.6 eV for each Yb atom beyond its usual error, and divalent YbCl₂ by 0.4, in our tests against measurement. It also puts Yb's filled 4f levels too high, which narrows the gap of a compound of divalent Yb or closes it.", "r²SCAN puts europium's filled 4f states too high, so the real gap may be much wider than r²SCAN's.", "r²SCAN can choose the wrong magnetic order, or give one to a crystal that really has none."], "caution": "Some of these results are doubtful; see the notes after them.", "values": {"electron_mass_mₑ": null, "hole_mass_mₑ": null}, "structure": {"cell": {"a": 5.708, "b": 5.885, "c": 9.944, "beta": 124.91}, "sites": [["Eu", "4e", 0.2629, 0.0522, 0.7482], ["Yb", "2a", 0, 0, 0], ["Nb", "2d", 0.5, 0, 0.5], ["O", "4e", 0.1648, 0.0351, 0.2659], ["O", "4e", 0.2692, 0.6899, 0.0507], ["O", "4e", 0.3717, 0.2199, 0.0572]], "relaxed_in": "r²SCAN", "starting_structure": "a guess, made by putting other elements into another crystal's structure, and relaxing or resizing it with learned potentials"}, "ground_state": {"method": "r²SCAN", "program": "dft", "energy_above_hull_meV_per_atom": 0, "magnetic_order": "ferrimagnetic", "kind_of_order_is_decided_in_this_method": false}, "notes_on_the_results": {"notes": ["Electrons, whose edge lies at the zone-boundary point k = (0.5, 0, 0): 33.3 mₑ at 6° from the normal to the ab plane, 93 along b and 110 at 6° from a, with a harmonic mean of 60. Their density-of-states mass, that of one band with both spins which would hold as many carriers as all their valleys do, is 22.0 mₑ. At the edge's own wavevector, the next band of its spin lies 0.03 eV higher. Among the states within 0.1 eV of the edge, that vertical distance falls to zero. The other spin's edge lies about 0.67 eV higher.", "Holes, whose edge lies at a point near k = (0, 0.26, 0): 24.4 mₑ at 3° from [10−1], 37.6 along b and 46.6 at 23° from the normal to the bc plane, with a harmonic mean of 33.7. Their density-of-states mass, that of one band with both spins which would hold as many carriers as all their valleys do, is 16.5 mₑ. At the edge's own wavevector, the next band of its spin lies 0.05 eV lower. Among the states within 0.1 eV of the edge, that vertical distance falls to zero. The other spin's edge lies about 1.19 eV lower.", "With a gap under 0.1 eV the masses are unsure, since a slight error in the levels could close it, or change a light mass greatly.", "The remaining notes are on the crystal's structure and ground state.", "The magnetic order is undecided, since the lowest states are too close to rank with confidence."]}, "run_times": {"this_property": ["r²SCAN single point with band energies, 5 runs (20 atoms, 336 k-points, spin-polarised): from 54 s (bands at 1 k-point) to 3.8 min (bands at 320 k-points) on 16 vCPUs (Intel Xeon), summing to 12 min.", "BoltzTraP2, band interpolation and Boltzmann transport (20 atoms, 30 bands, 162 irreducible k-points): 7 s on 4 vCPUs (AMD EPYC).", "Together these used 3.1 vCPU-hours."]}}